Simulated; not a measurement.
{"formula": "C11H9ClN4OS2", "space_group": "P-1", "property": "Bader charges", "method": {"name": "r²SCAN+rVV10, with Bader's analysis of the density", "program": "our DFT code", "known_error": "In our tests on over 100 crystals, our DFT code's and VASP's mean charges of an element differed by 0.01 e in the median, and by about 0.3 e at most, in perchlorates, where our DFT code's match a calculation with all the electrons."}, "notes": ["Sites are numbered by element in the order of the structure's list, and are given only where an element's atoms differ by 0.05 e or more.", "A Bader charge is not an oxidation state: in a salt it's usually smaller, and in an alloy it also counts how the atoms share the space.", "Our own script averages the atoms' charges, and gives any maximum of the density on a bond between two like atoms of a non-metal or metalloid to those atoms.", "The remaining notes are on the crystal's structure and ground state.", "In a crystal of molecules, the gap in r²SCAN+rVV10 was typically 35 to 45% narrower than by G₀W₀ in our tests."], "structure": {"cell": {"a": 7.341, "b": 8.59, "c": 11.189, "alpha": 69.69, "beta": 87, "gamma": 75.88}, "sites": [["C", "2i", 0.1173, 0.3633, 0.38], ["C", "2i", 0.1299, 0.8079, 0.4886], ["C", "2i", 0.2042, 0.0793, 0.8051], ["C", "2i", 0.2016, 0.9377, 0.9136], ["C", "2i", 0.2478, 0.2228, 0.8154], ["C", "2i", 0.2414, 0.9407, 0.0321], ["C", "2i", 0.2894, 0.2232, 0.9347], ["C", "2i", 0.2862, 0.0833, 0.0459], ["C", "2i", 0.2876, 0.8887, 0.4952], ["C", "2i", 0.3358, 0.0806, 0.1707], ["C", "2i", 0.381, 0.4809, 0.3702], ["H", "2i", 0.008, 0.9046, 0.436], ["H", "2i", 0.1766, 0.0787, 0.7114], ["H", "2i", 0.1689, 0.8254, 0.905], ["H", "2i", 0.1708, 0.7164, 0.439], ["H", "2i", 0.2504, 0.3325, 0.7307], ["H", "2i", 0.2405, 0.8318, 0.1177], ["H", "2i", 0.4192, 0.1676, 0.1754], ["H", "2i", 0.4604, 0.0325, 0.3858], ["H", "2i", 0.4964, 0.543, 0.3482], ["O", "2i", 0.3501, 0.8806, 0.5984], ["N", "2i", 0.1871, 0.3355, 0.4931], ["N", "2i", 0.2857, 0.9751, 0.2722], ["N", "2i", 0.3379, 0.4041, 0.4864], ["N", "2i", 0.3534, 0.9738, 0.3836], ["S", "2i", 0.0739, 0.7028, 0.6516], ["S", "2i", 0.237, 0.477, 0.2552], ["Cl", "2i", 0.3479, 0.404, 0.9439]], "relaxed_in": "r²SCAN+rVV10", "starting_structure": "a measured one from the Crystallography Open Database"}, "values": {"mean_charges_e": {"C": 0.26, "H": 0.15, "O": -1.24, "N": -0.8, "S": 0.28, "Cl": -0.26}, "charges_of_unlike_sites_e": {"C1": 0.28, "C2": -0.11, "C3": -0.02, "C4": -0.02, "C5": 0.01, "C6": -0.02, "C7": 0.02, "C8": 0.03, "C9": 1.54, "C10": 0.67, "C11": 0.45, "H1": 0.1, "H2": 0.09, "H3": 0.06, "H4": 0.12, "H5": 0.09, "H6": 0.07, "H7": 0.08, "H8": 0.52, "H9": 0.17, "N1": -0.73, "N2": -0.78, "N3": -0.76, "N4": -0.92}, "mean_basin_volumes_Å3": {"C": 9.6, "H": 5.6, "O": 16.9, "N": 14.0, "S": 26.0, "Cl": 31.2}}, "ground_state": {"method": "r²SCAN+rVV10", "program": "our DFT code", "energy_above_hull_meV_per_atom": 331, "magnetic_order": "none"}, "notes_on_the_results": {"notes": ["The basins leave out 3% of the cell, where the density is under 0.001 electrons per bohr³.", "The remaining notes are on the crystal's structure and ground state.", "Its volume ends 6% smaller than in the measured structure from which it began. The calculation leaves out thermal and zero-point expansion."]}, "run_times": {"this_property": ["Our DFT code, r²SCAN+rVV10 single point with Bader charges (56 atoms, 72 k-points): 39 s on 16 vCPUs (AMD EPYC)."]}}